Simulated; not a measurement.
{"formula": "Co3Al", "space_group": "Fm-3m", "property": "magnetic moments under pressure", "method": {"name": "r²SCAN, from cells of slightly less and more volume with the shape and atoms relaxed, at 0 K", "program": "dft", "known_error": "In our tests of r²SCAN on three strongly magnetic metals, the net moment's fall with pressure was within 12% of the measured one in two of them, but three times too small in YFe₂, and in 29 crystals whose d ln m/d ln V was 1 or more, another meta-GGA found no magnetic order in half, and typically differed by a factor of two in the rest."}, "notes": ["The remaining notes are on the crystal's structure and ground state.", "r²SCAN puts the magnetic metals Cr, Fe and Co too low in energy beside many of their compounds, so one that has been made can seem unstable, most of all where that element is among its competing phases.", "r²SCAN can give a metal moments that are too large, or that the real one lacks, and can choose the wrong order."], "caution": "Some of these results are doubtful; see the notes after them.", "structure": {"cell": {"a": 5.656}, "sites": [["Co", "4a", 0, 0, 0], ["Co", "8c", 0.25, 0.25, 0.25], ["Al", "4b", 0.5, 0.5, 0.5]], "relaxed_in": "r²SCAN", "starting_structure": "a calculated one from the Alexandria database"}, "values": {"log_moment_slope_with_log_volume": 0.62, "hydrostatic_bulk_modulus_GPa": 186}, "ground_state": {"method": "r²SCAN", "program": "dft", "energy_above_hull_meV_per_atom": 43, "magnetic_order": "ferromagnetic"}, "notes_on_the_results": {"notes": ["With 2% less and more volume (steps of 0.02 in ln V), and the shape and atoms relaxed, in the same magnetic order, the pressure changes by +3.89 and −3.54 GPa, which is a bulk modulus of 186 GPa.", "The integral of the spin density's size, which is 1.43 μB per atom, changes by −1.24% when squeezed and by +1.22% when stretched, so d ln m/d ln V is 0.62. The net moment changes by −0.058 and +0.060 μB per formula unit.", "Its elastic constants didn't settle whether the structure is mechanically stable, and these results are for it with its symmetry kept.", "The remaining notes are on the crystal's structure and ground state.", "Learned potentials relaxed some other structures of this formula and put them higher, and DFT didn't calculate them, so one may still be lower."]}, "run_times": {"this_property": ["r²SCAN relaxation in a fixed cell, 3 runs (4 atoms, 17×17×17 k-mesh, spin-polarised, 1 step): 7 to 10 s each on 16 vCPUs (AMD EPYC), summing to 26 s."]}}